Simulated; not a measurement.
{"formula": "Mg5Pt", "space_group": "Pmma", "property": "Bader charges", "method": {"name": "r²SCAN, with Bader's analysis of the density", "program": "our DFT code", "known_error": "In our tests on over 100 crystals, our DFT code's and VASP's mean charges of an element differed by 0.01 e in the median, and by about 0.3 e at most, in perchlorates, where our DFT code's match a calculation with all the electrons."}, "notes": ["Sites are numbered by element in the order of the structure's list, and are given only where an element's atoms differ by 0.05 e or more.", "A Bader charge is not an oxidation state: in a salt it's usually smaller, and in an alloy it also counts how the atoms share the space.", "Our own script averages the atoms' charges, and gives any maximum of the density on a bond between two like atoms of a non-metal or metalloid to those atoms.", "Electrons between the atoms, as in an electride, count as an atom's unless the density has a maximum there.", "The values leave out spin–orbit coupling."], "structure": {"cell": {"a": 9.119, "b": 3.896, "c": 7.238}, "sites": [["Mg", "2a", 0, 0, 0], ["Mg", "2e", 0.25, 0, 0.4224], ["Mg", "2f", 0.25, 0.5, 0.0703], ["Mg", "4j", 0.0705, 0.5, 0.6889], ["Pt", "2e", 0.25, 0, 0.8048]], "relaxed_in": "r²SCAN", "starting_structure": "a calculated one from the Alexandria database"}, "values": {"mean_charges_e": {"Mg": 0.94, "Pt": -4.71}, "charges_of_unlike_sites_e": {"Mg1": 1.28, "Mg2": 0.92, "Mg3": 0.73, "Mg4": 0.89}, "mean_basin_volumes_Å3": {"Mg": 14.4, "Pt": 56.7}}, "ground_state": {"method": "r²SCAN", "program": "our DFT code", "energy_above_hull_meV_per_atom": 74, "magnetic_order": "none"}, "run_times": {"this_property": ["Our DFT code, r²SCAN single point with Bader charges (12 atoms, 360 k-points): 10 s on 16 vCPUs (Intel Xeon)."]}}